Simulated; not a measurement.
{"formula": "MnIrO4", "space_group": "I4_1md", "property": "Bader charges", "method": {"name": "r²SCAN+U (U = 1.7 eV on Mn), with Bader's analysis of the density", "program": "our DFT code", "known_error": "In our tests on over 100 crystals, our DFT code's and VASP's mean charges of an element differed by 0.01 e in the median, and by about 0.3 e at most, in perchlorates, where our DFT code's match a calculation with all the electrons."}, "notes": ["A Bader charge is not an oxidation state: in a salt it's usually smaller, and in an alloy it also counts how the atoms share the space.", "Our own script averages the atoms' charges, and gives any maximum of the density on a bond between two like atoms of a non-metal or metalloid to those atoms.", "Electrons between the atoms, as in an electride, count as an atom's unless the density has a maximum there.", "The values leave out spin–orbit coupling.", "The remaining notes are on the crystal's structure and ground state.", "The magnetic orders were compared without spin–orbit coupling, which is strong on Ir, and can change which is lowest.", "r²SCAN+U can choose the wrong magnetic order, or give one to a crystal that really has none."], "caution": "The crystal's structure or ground state is in some doubt; see the notes after the results.", "structure": {"cell": {"a": 6.347, "c": 6.043}, "sites": [["Mn", "4a", 0, 0, 0], ["Ir", "4a", 0, 0, 0.4971], ["O", "8b", 0, 0.1949, 0.7531], ["O", "8b", 0, 0.1943, 0.2397]], "relaxed_in": "r²SCAN+U (U = 1.7 eV on Mn)", "starting_structure": "a calculated one from the Alexandria database"}, "values": {"mean_charges_e": {"Mn": 2.0, "Ir": 1.95, "O": -0.99}, "mean_basin_volumes_Å3": {"Mn": 7.0, "Ir": 11.6, "O": 10.6}}, "ground_state": {"method": "r²SCAN+U", "program": "our DFT code", "energy_above_hull_meV_per_atom": 16, "magnetic_order": "ferrimagnetic", "kind_of_order_is_decided_in_this_method": false}, "notes_on_the_results": {"notes": ["The remaining notes are on the crystal's structure and ground state.", "The magnetic order is undecided, since the lowest states are too close to rank with confidence.", "The crystal comes out as a metal with its U, which suits insulators: a U favours moments, and an order of charges or orbitals that would open a gap can be missed.", "Spin–orbit coupling takes the ground state's density of states at the Fermi level from 0.31 to 0.40 per eV per atom."]}, "run_times": {"this_property": ["Our DFT code, r²SCAN+U single point with Bader charges (12 atoms, 9×9×9 k-mesh, spin-polarised): 44 s on 16 vCPUs (AMD EPYC)."]}}